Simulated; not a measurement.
{"material": "amorphous SiO₂/largely crystalline HfO₂ with an oxide layer of 75% Ta and 25% Cs", "family": "dipole layers between amorphous silica and largely crystalline hafnia", "design": {"dopant": "Ta", "codopant": "Cs", "share": 25}, "added_cations_1e14_per_cm2": {"Cs": 1.81, "Ta": 5.44}, "method": "Learned potentials made this structure. NEP89 quenched the two films, and PET-MAD relaxed them, and then, with every mass set to 25 u, melted the middle of the stack at 5000 K, held it at 3200 K for 4.5 ps, cooled it to 1400 K in 9 ps and then to 100 K, and relaxed it. r²SCAN at 500 eV (PAW, Γ point, dipole correction) then relaxed it for up to 12 steps, towards 0.12 eV/Å. Atoms tagged 0 stayed where the potentials put them, and those tagged 2 moved as one body. The undoped stacks' and crystalline oxides' values were calculated beforehand in the DFT code, with the same PAW files. A threshold shift is the vacuum step of a blank, which is the same stack with a layer of HfO₂, less this stack's.", "check_against_measurements": "This method missed its check: for six elements, differences between mean shifts were 0.32 V off, where 0.25 was allowed and predicting no change gives 0.44. That supports a large change's direction, and not its size. The other quantities are unchecked. No measured shift was compared for Cs.", "limits": "There is no silicon channel, gate metal or fixed charge, and the layer was put at the interface by hand. The potentials have no explicit long-range electrostatics. PET-MAD's energies favour large dipoles more than r²SCAN's do, so it probably exaggerates differences between layers. The slab's free faces can set its gap. The melt's height is fixed by an assumed volume for each oxide, which the added thickness mostly repeats.", "note": "This is one small glass. Its step scatters from glass to glass by 0.6 to 1.2 V, depending on the layer, so only the mean of many is a prediction. A state's shares are as the DFT code divides it among the atoms, and another division would give other shares.", "zero_of_the_shifts": "The blank only adds HfO₂ to HfO₂, which should shift nothing, yet its vacuum step lies 0.26 ± 0.05 V from that of the stack with no layer, for an unknown cause. So the zero of these shifts is unsure by about that much, and those from the blank were mostly more negative than the measured ones.", "threshold_shift_of_all_cells_V": {"mean": -0.837, "standard_error": 0.093, "cells": 128, "mean_from_the_stack_with_no_layer": -0.572}, "r2SCAN": {"vacuum_step_hafnia_less_silica_eV": -2.084, "slab_gap_eV": 3.841, "highest_filled_state_shares": {"O": 0.96, "Si": 0.03, "Hf": 0.0, "Ta": 0.01, "Cs": 0.0}, "lowest_empty_state_shares": {"O": 0.36, "Si": 0.0, "Hf": 0.16, "Ta": 0.47, "Cs": 0.0}, "threshold_shift_V": 0.715, "largest_force_left_eV_per_angstrom": 0.096, "dopants": {"Cs": {"effective_coordination_number": 8.96, "oxygen_bond_angstrom": 3.339, "share_of_its_oxygens_on_Si": 0.5, "share_of_its_oxygens_on_Hf": 0.22}, "Ta": {"effective_coordination_number": 4.46, "oxygen_bond_angstrom": 1.915, "share_of_its_oxygens_on_Si": 0.36, "share_of_its_oxygens_on_Hf": 0.32}}, "Si_O_Si_bridges": 44, "oxygens_on_one_Si": 9, "O_O_bonds": 0}, "structure_from_the_learned_potentials": {"cell_angstrom": [10.5, 10.5, 30.0], "elements": "O O Si O O O O Si Si O O Si O O O Si O O Si Si Si O O Si O O O Si O O Si Si O O O O O Si Si O O O Si Si O O Si O O Si O O O O O O O O O Si O Si Si O O O O Si Si O O Si Hf O O O Hf Hf O O O Hf O Hf O Hf Hf O O Hf Hf O O O O Hf O O O O Hf Hf O Hf Hf O O O O O O O O O Hf Hf Hf Hf O O O O O Hf O O Hf O O O O Hf O O O Hf Hf O O O Hf O O O O O O O Ta Ta Ta Ta Ta O Cs O O O Cs O Ta O O O O O O O", "tags": "100010111010110001101101111100110011101101010001000101011110010100001000112212121111212222222122211212122112112211121222122111111112122211221221111111111111111111111111", "positions_angstrom": [[10.085, 2.517, 10.749], [0.514, 7.755, 8.059], [7.578, 5.099, 6.098], [5.448, 2.96, 7.452], [5.588, 2.391, 15.059], [6.96, 9.418, 5.881], [9.93, 9.437, 12.388], [8.515, 2.753, 11.462], [2.504, 0.648, 9.399], [1.35, 4.02, 5.513], [8.81, 1.351, 12.452], [0.034, 3.964, 6.498], [1.328, 1.685, 8.961], [6.05, 7.472, 12.266], [3.249, 5.728, 5.744], [6.077, 6.374, 8.351], [7.47, 6.648, 5.524], [9.823, 6.148, 9.815], [0.016, 1.316, 9.826], [3.808, 7.034, 6.508], [4.382, 1.911, 10.889], [7.702, 2.319, 10.054], [5.039, 7.69, 5.679], [5.126, 1.149, 16.019], [0.78, 5.946, 11.952], [5.855, 1.745, 17.422], [5.638, 0.931, 10.618], [5.212, 6.384, 11.409], [6.71, 7.757, 7.785], [0.316, 5.029, 7.689], [7.026, 0.852, 9.773], [0.983, 9.68, 12.007], [4.504, 6.445, 7.882], [2.979, 3.756, 7.585], [9.015, 4.373, 11.754], [0.739, 0.066, 10.632], [8.704, 6.916, 12.184], [4.164, 3.02, 8.409], [9.672, 5.814, 11.412], [4.158, 4.736, 14.469], [4.05, 3.232, 5.261], [1.91, 6.249, 9.606], [5.555, 2.891, 5.846], [8.568, 10.298, 12.086], [9.461, 0.794, 8.692], [3.743, 1.508, 8.817], [9.966, 0.881, 7.162], [7.976, 10.252, 10.555], [0.534, 10.145, 6.85], [2.902, 4.169, 5.993], [2.411, 9.718, 8.589], [5.944, 6.298, 9.952], [6.595, 4.036, 5.333], [3.049, 0.916, 10.94], [0.008, 2.388, 6.886], [7.577, 7.501, 14.549], [5.491, 5.013, 12.162], [3.596, 6.599, 11.481], [1.68, 8.329, 11.448], [0.559, 6.25, 8.7], [9.084, 4.483, 5.932], [7.505, 7.751, 12.931], [1.488, 8.949, 7.503], [4.439, 3.374, 9.997], [8.576, 0.774, 6.352], [6.12, 1.372, 5.67], [6.996, 5.216, 7.633], [7.029, 0.372, 6.607], [2.011, 6.775, 11.156], [2.605, 8.134, 6.617], [6.599, 0.377, 8.231], [6.583, 7.89, 6.16], [1.302, 2.1, 18.759], [2.805, 8.976, 21.112], [6.49, 5.488, 24.731], [1.571, 0.24, 22.925], [4.1, 3.54, 20.559], [2.682, 8.987, 23.207], [0.697, 1.98, 16.909], [9.348, 3.739, 22.727], [2.495, 0.332, 19.1], [1.841, 5.489, 19.016], [8.234, 8.942, 21.107], [9.717, 3.796, 20.585], [4.048, 1.99, 24.695], [1.554, 8.925, 18.866], [0.096, 0.237, 24.312], [4.101, 0.241, 22.731], [9.297, 1.99, 24.686], [2.685, 1.99, 23.216], [7.932, 5.488, 23.203], [9.295, 5.493, 24.682], [6.492, 8.983, 24.732], [2.843, 2.01, 21.169], [1.239, 1.988, 24.739], [5.347, 0.235, 24.316], [4.099, 3.737, 22.732], [0.401, 5.515, 20.837], [2.883, 3.5, 18.989], [6.818, 3.736, 22.924], [4.153, 7.42, 20.595], [5.346, 7.235, 24.309], [8.422, 9.668, 16.309], [5.346, 3.736, 24.317], [7.934, 1.987, 23.209], [8.285, 5.422, 20.976], [3.219, 5.484, 20.801], [1.569, 3.738, 22.926], [8.275, 3.508, 19.155], [2.638, 5.642, 17.087], [9.346, 7.237, 22.72], [6.818, 0.237, 22.922], [0.143, 1.946, 20.489], [3.022, 7.493, 18.989], [6.848, 2.047, 19.357], [0.094, 3.738, 24.315], [6.951, 8.684, 19.515], [2.682, 5.49, 23.209], [1.238, 5.491, 24.733], [9.35, 0.242, 22.724], [8.368, 7.193, 19.105], [4.096, 7.236, 22.725], [6.491, 1.984, 24.735], [3.795, 0.251, 20.647], [0.156, 9.094, 20.394], [7.626, 0.153, 19.254], [9.349, 0.258, 20.491], [8.097, 1.921, 21.088], [6.447, 8.468, 17.639], [0.424, 4.001, 18.863], [3.538, 0.738, 15.864], [0.093, 7.238, 24.307], [5.899, 6.798, 19.858], [1.565, 7.238, 22.915], [4.048, 8.986, 24.682], [7.932, 8.987, 23.201], [7.272, 5.39, 19.149], [5.839, 4.004, 19.682], [6.816, 7.237, 22.914], [1.24, 8.985, 24.732], [9.774, 7.199, 20.556], [9.298, 8.989, 24.677], [4.047, 5.491, 24.687], [0.532, 7.082, 18.817], [10.126, 0.394, 18.521], [5.239, 7.268, 15.777], [7.82, 5.016, 17.198], [1.367, 9.409, 16.983], [4.242, 5.71, 16.033], [5.649, 3.597, 13.332], [6.789, 8.723, 15.86], [2.076, 10.011, 15.224], [9.687, 0.727, 16.626], [5.356, 4.528, 16.945], [10.362, 6.832, 15.691], [7.539, 9.393, 12.951], [5.217, 1.682, 20.407], [7.088, 4.374, 14.647], [1.366, 2.954, 13.411], [5.838, 10.276, 15.471], [7.024, 3.599, 16.271], [0.149, 0.177, 15.135], [8.406, 2.151, 16.363], [2.577, 8.36, 14.913], [4.386, 2.464, 12.44], [1.792, 10.337, 13.243], [5.209, 9.258, 20.336], [7.089, 2.982, 12.411]]}, "structure_after_r2SCAN": {"cell_angstrom": [10.5, 10.5, 30.0], "elements": "O O Si O O O O Si Si O O Si O O O Si O O Si Si Si O O Si O O O Si O O Si Si O O O O O Si Si O O O Si Si O O Si O O Si O O O O O O O O O Si O Si Si O O O O Si Si O O Si Hf O O O Hf Hf O O O Hf O Hf O Hf Hf O O Hf Hf O O O O Hf O O O O Hf Hf O Hf Hf O O O O O O O O O Hf Hf Hf Hf O O O O O Hf O O Hf O O O O Hf O O O Hf Hf O O O Hf O O O O O O O Ta Ta Ta Ta Ta O Cs O O O Cs O Ta O O O O O O O", "tags": "100010111010110001101101111100110011101101010001000101011110010100001000112212121111212222222122211212122112112211121222122111111112122211221221111111111111111111111111", "positions_angstrom": [[10.111, 2.443, 10.783], [0.514, 7.755, 8.059], [7.578, 5.099, 6.098], [5.448, 2.96, 7.452], [5.488, 2.001, 14.916], [6.96, 9.418, 5.881], [9.89, 9.291, 12.166], [8.523, 2.67, 11.418], [2.496, 0.637, 9.395], [1.35, 4.02, 5.513], [8.773, 1.232, 12.398], [0.034, 3.964, 6.498], [1.339, 1.7, 8.961], [5.955, 7.524, 12.051], [3.249, 5.728, 5.744], [6.077, 6.374, 8.351], [7.47, 6.648, 5.524], [9.805, 6.136, 9.793], [0.037, 1.283, 9.81], [3.808, 7.034, 6.508], [4.376, 1.874, 10.835], [7.742, 2.252, 9.995], [5.039, 7.69, 5.679], [4.933, 0.728, 15.776], [0.724, 5.91, 11.938], [5.721, 1.204, 17.189], [5.639, 0.909, 10.602], [5.172, 6.27, 11.391], [6.71, 7.757, 7.785], [0.316, 5.029, 7.689], [7.019, 0.807, 9.759], [0.948, 9.59, 11.928], [4.504, 6.445, 7.882], [2.979, 3.756, 7.585], [9.0, 4.303, 11.709], [0.788, 0.021, 10.57], [8.611, 6.816, 12.144], [4.164, 3.02, 8.409], [9.624, 5.76, 11.372], [4.114, 4.277, 14.561], [4.05, 3.232, 5.261], [1.899, 6.206, 9.6], [5.555, 2.891, 5.846], [8.53, 10.177, 12.025], [9.461, 0.794, 8.692], [3.743, 1.508, 8.817], [9.966, 0.881, 7.162], [7.903, 10.149, 10.514], [0.534, 10.145, 6.85], [2.902, 4.169, 5.993], [2.411, 9.718, 8.589], [5.9, 6.119, 9.936], [6.595, 4.036, 5.333], [3.05, 0.876, 10.928], [0.008, 2.388, 6.886], [7.191, 7.183, 14.385], [5.518, 5.031, 12.353], [3.548, 6.407, 11.493], [1.732, 8.27, 11.418], [0.559, 6.25, 8.7], [9.084, 4.483, 5.932], [7.372, 7.651, 12.829], [1.488, 8.949, 7.503], [4.438, 3.366, 9.998], [8.576, 0.774, 6.352], [6.12, 1.372, 5.67], [6.996, 5.216, 7.633], [7.029, 0.372, 6.607], [1.989, 6.698, 11.156], [2.605, 8.134, 6.617], [6.599, 0.377, 8.231], [6.583, 7.89, 6.16], [0.963, 1.288, 18.622], [2.343, 8.174, 20.876], [6.044, 4.696, 24.495], [1.125, -0.552, 22.689], [3.686, 2.747, 20.347], [2.236, 8.194, 22.97], [0.622, 1.025, 16.679], [8.902, 2.946, 22.49], [2.108, -0.487, 18.893], [1.389, 4.689, 18.824], [7.794, 8.15, 20.891], [9.232, 3.002, 20.306], [3.602, 1.198, 24.459], [1.118, 8.146, 18.645], [-0.35, -0.556, 24.076], [3.655, -0.552, 22.495], [8.851, 1.197, 24.45], [2.239, 1.197, 22.979], [7.486, 4.695, 22.967], [8.849, 4.7, 24.446], [6.046, 8.19, 24.495], [2.402, 1.202, 20.929], [0.793, 1.196, 24.503], [4.901, -0.558, 24.08], [3.653, 2.944, 22.495], [-0.076, 4.719, 20.568], [2.497, 2.734, 18.766], [6.372, 2.943, 22.688], [3.709, 6.632, 20.361], [4.899, 6.442, 24.073], [8.076, 8.997, 16.329], [4.9, 2.943, 24.08], [7.488, 1.194, 22.972], [7.823, 4.66, 20.682], [2.757, 4.698, 20.577], [1.122, 2.945, 22.689], [7.805, 2.718, 18.781], [2.416, 4.888, 16.977], [8.9, 6.444, 22.484], [6.372, -0.556, 22.685], [-0.277, 1.193, 20.333], [2.58, 6.738, 18.771], [6.442, 1.285, 19.181], [-0.353, 2.945, 24.078], [6.478, 7.968, 19.298], [2.236, 4.697, 22.973], [0.792, 4.698, 24.497], [8.904, -0.551, 22.488], [7.851, 6.497, 18.835], [3.65, 6.443, 22.489], [6.045, 1.192, 24.499], [3.382, -0.565, 20.433], [-0.303, 8.303, 20.158], [7.271, -0.576, 19.122], [8.96, -0.511, 20.293], [7.697, 1.234, 20.871], [5.747, 8.399, 17.542], [0.013, 3.157, 18.622], [3.343, 0.373, 15.757], [-0.353, 6.445, 24.07], [5.376, 6.076, 19.403], [1.119, 6.446, 22.678], [3.602, 8.193, 24.445], [7.486, 8.194, 22.965], [6.777, 4.656, 18.831], [5.492, 3.239, 19.715], [6.37, 6.444, 22.678], [0.794, 8.192, 24.495], [9.281, 6.419, 20.281], [8.851, 8.196, 24.44], [3.601, 4.698, 24.45], [0.084, 6.296, 18.573], [9.805, -0.289, 18.366], [5.025, 6.69, 15.888], [7.823, 4.417, 17.052], [0.984, 8.729, 16.785], [4.131, 5.092, 16.179], [5.67, 3.434, 13.302], [6.374, 8.289, 15.789], [1.812, 9.67, 15.152], [9.458, -0.052, 16.425], [5.38, 4.01, 17.126], [9.989, 6.337, 15.346], [7.57, 9.266, 12.961], [4.721, 0.871, 20.041], [7.108, 3.858, 14.672], [1.491, 2.825, 13.274], [5.609, 9.851, 15.161], [7.035, 2.937, 16.236], [-0.225, -0.654, 14.891], [8.333, 1.477, 16.117], [2.493, 8.143, 14.701], [4.362, 2.402, 12.391], [1.64, 10.255, 13.235], [4.815, 8.432, 20.329], [7.065, 2.892, 12.283]]}, "run_times": ["melt and quench of 2 cells with the learned potential PET-MAD, 64 runs (168 atoms): 2,110 to 6,771 s each on 4 vCPUs (AMD EPYC, Intel Xeon).", "r²SCAN relaxation, 128 runs (168 atoms): 144 to 1,174 s each on 16 vCPUs (AMD EPYC, Intel Xeon).", "HSE06 single point, 4 runs (168 atoms): 467 to 1,101 s each on 16 vCPUs (AMD EPYC)."]}